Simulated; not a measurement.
{"formula": "Ca3In2As4", "space_group": "Pnnm", "property": "point defect", "of": {"defect": "Sn on In's site"}, "method": {"name": "HSE06 supercell at one k-point, with the atoms held where r²SCAN+rVV10 left them after a search in PBEsol, and corrected for its size", "program": "VASP 6.6.1, with our DFT code for the band gap and the permittivities, and pydefect 0.10.1 for the correction"}, "notes": ["Charges from +1 to −1 were calculated, in a supercell of 72 atoms whose images lie 10.9 Å apart. There, at one mean-value k-point, away from Γ, VASP relaxed eleven defect structures with PBEsol, and then, with r²SCAN+rVV10, the best at each charge that the defect held. A relaxation stops, often at its first step in the second functional, once it is predicted to gain under 4 meV more in the first or 8 meV in the second, and that gain is counted. One that runs out of steps may have up to 50 meV left. The size correction (after Kumagai and Oba) uses a static permittivity of 16 to 24 by axis.", "Only the nearest neighbours are listed, so longer bonds may be left out.", "A shallow level's depth isn't the hybrid's own, since the model takes its mass and permittivity from the study in r²SCAN."], "caution": "The crystal's structure or ground state is in some doubt; see the notes after the results.", "structure": {"cell": {"a": 6.606, "b": 16.095, "c": 4.314}, "sites": [["Ca", "2a", 0, 0, 0], ["Ca", "4g", 0.2779, 0.1954, 0], ["In", "4g", 0.14, 0.4117, 0], ["As", "4g", 0.2289, 0.827, 0], ["As", "4g", 0.2576, 0.5708, 0]], "relaxed_in": "r²SCAN+rVV10", "starting_structure": "a calculated one from the Materials Project"}, "values": {"host_band_gap_eV": 0.88, "stable_charges": [1, 0], "transition_levels": [{"charges": "+1/0", "above_valence_band_eV": 0.88, "below_conduction_band_eV": 0.0, "kind": "shallow donor"}]}, "ground_state": {"method": "r²SCAN+rVV10", "program": "our DFT code", "energy_above_hull_meV_per_atom": 0, "magnetic_order": "none"}, "notes_on_the_results": {"notes": ["VASP then ran HSE06 on three of the defect's structures and on the perfect cell, with the atoms held. Those are the states that were stable in r²SCAN or might become so, and the hybrid hasn't tested any other charge. The valence-band top is the perfect cell's highest level, moved by r²SCAN's step from its k-point to the true top, and the gap of 0.9 eV is HSE06's by our DFT code.", "As the Fermi level rises through the gap, the defect's charge goes from +1 to 0. (+1/0) is shallow: no deeper state of its electron was found, and a hydrogen-like model with a calculated band mass of 0.14 free-electron masses binds it by under 0.01 eV. No negative state was found to be stable in the gap (though the crossing (+1/−1) lies only 0.12 eV inside the conduction band).", "Counting from the valence-band top, the study from r²SCAN+rVV10's energies, in the same gap, has (+1/0) at 0.86 eV.", "At a charge of +1, it has 4 As at 2.59 to 2.66 Å, where In had 4 As at 2.64 to 2.69 Å.", "The remaining notes are on the crystal's structure and ground state.", "Learned potentials relaxed some other structures of this formula and put them higher, and DFT didn't calculate them, so one may still be lower.", "At its size, the gap in r²SCAN+rVV10 is typically 20 to 40% too narrow, by our tests, and can be under half the real one."], "on_the_method": {"known_error": "Twenty donors' levels were 0.13 eV from measured ones on average, but the eight deeper than 0.1 eV were 0.3 off and the worst 1.2."}}, "run_times": {"this_property": ["Our DFT code, r²SCAN single point, 2 runs (18 atoms): 15 s (24 k-points) and 22 s (84 k-points) on 4 vCPUs (AMD EPYC).", "Our DFT code, r²SCAN single point with band energies (18 atoms, 48 k-points, bands at 90 k-points): 24 s on 16 vCPUs (AMD EPYC).", "Our DFT code, r²SCAN single point with band energies (18 atoms, 48 k-points, bands at 4 k-points): 20 s on 4 vCPUs (AMD EPYC).", "Our DFT code, HSE06 single point with band energies (18 atoms, 32 k-points, bands at 1 k-point): 1.9 min on 32 vCPUs (Intel Xeon).", "Our DFT code, r²SCAN single point with band energies (18 atoms, 64 k-points, bands at 4 k-points): 21 s on 4 vCPUs (AMD EPYC).", "Our DFT code, r²SCAN DFPT Γ-point phonons, permittivity and Born charges with their ground state (18 atoms, 84 k-points, further k-points of its own for the field's response): 8.8 min on 16 vCPUs (Intel Xeon).", "pydefect, finite-size charge corrections, 12 runs: 2 to 3 s each on 4 vCPUs, summing to 30 s.", "Its runs, timed or not, include those on the perfect crystal, and the semilocal search for the defect's structures."]}}